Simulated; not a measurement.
{"formula": "Ba12Au6Zn", "space_group": "Im-3", "property": "relaxed structure and formation energy", "method": {"name": "r²SCAN", "program": "dft", "known_error": "On alloys and other crystals with few anions or none in our tests, it missed measured formation enthalpies by 0.05 eV per atom and volumes by 1.5% on average. Its competing phases and elements may have used any of our builds. Put on one zero, their energies agreed within 0.13 meV per atom in nine of ten, but about one magnetic run in fifty ended in another state."}, "notes": ["A learned potential took the relaxation's first steps, and DFT finished it. No distortion of lower symmetry was looked for, except any that an order of spins or orbitals brings, so the crystal may be unstable against one.", "The values with spin–orbit coupling rest on a further run, with no atom moved and the spins started along c. All the others leave it out.", "The hull is built from a list of measured and predicted phases of these elements, in the same method. Most of those were relaxed by a learned potential and then loosely by DFT, which in a few left the potential's cell as it was.", "In our tests the cohesive energies of 22 transition metals missed by 0.4 eV per atom on average, and a compound carries its elements' errors in proportion.", "The states at the Fermi level are averaged over about 0.1 eV.", "The formation energy is relative to bcc Ba, fcc Au and hcp Zn.", "Our list of phases has no other structure of this formula, so none was compared.", "r²SCAN can give a metal moments that are too large, or that the real one lacks, and can choose the wrong order."], "values": {"formation_energy_eV_per_atom": -0.499, "energy_above_hull_meV_per_atom": 49, "cohesive_energy_eV_per_atom": 2.94, "band_gap_eV": 0.0, "states_at_fermi_level_per_eV_per_atom": 0.92, "unenhanced_sommerfeld_coefficient_mJ_per_K2_per_mol_of_atoms": 2.17, "density_g_per_cm3": 6.02, "volume_Å3_per_atom": 42.01, "magnetic_order": "ferromagnetic", "kind_of_order_is_decided_in_this_method": true, "net_moment_μB_per_formula_unit": 2.16, "formation_energy_with_spin_orbit_eV_per_atom": -0.498, "band_gap_with_spin_orbit_eV": 0.0, "states_at_fermi_level_with_spin_orbit_per_eV_per_atom": 0.92, "dimensions_of_bonding": 3, "is_polar": false, "nearest_neighbours_Å": {"Au–Au": 2.95, "Ba–Au": 3.21, "Ba–Zn": 4.15}, "neighbours": {"Ba": "3 Au (1 at 3.21 and 2 at 3.39 Å), 1 Ba at 4.15 Å and 1 Zn at 4.15 Å", "Au": "1 Au at 2.95 Å and 6 Ba (2 at 3.21 and 4 at 3.39 Å)", "Zn": "12 Ba at 4.15 Å [icosahedron]"}, "lowest_mixture_of_other_formulas": [{"formula": "Ba2Au", "space_group": "Fd-3m", "share_of_atoms": 0.737, "formation_energy_eV_per_atom": -0.562, "structure_is_from": "Alexandria"}, {"formula": "Ba3Au2", "space_group": "R-3", "share_of_atoms": 0.175, "formation_energy_eV_per_atom": -0.657, "structure_is_from": "the Materials Project"}, {"formula": "Ba2Zn3", "space_group": "Immm", "share_of_atoms": 0.088, "formation_energy_eV_per_atom": -0.215, "structure_is_from": "Alexandria"}], "energy_above_that_mixture_meV_per_atom": 49}, "structure": {"cell": {"a": 11.687}, "sites": [["Ba", "24g", 0, 0.1774, 0.3081], ["Au", "12e", 0.1262, 0, 0.5], ["Zn", "2a", 0, 0, 0]], "relaxed_in": "r²SCAN", "before_relaxation": {"source": "a calculated one from the Alexandria database", "space_group": "Im-3", "cell": {"a": 11.774}, "sites": [["Ba", "24g", 0, 0.1785, 0.3063], ["Au", "12e", 0.1253, 0, 0.5], ["Zn", "2a", 0, 0, 0]]}}, "run_times": {"relaxation_and_ground_state": ["The learned potential PET-MAD, first guess at the structure, which DFT may not use (19 atoms): 14 s on 4 vCPUs (AMD EPYC).", "r²SCAN single point, 2 runs (19 atoms): 37 s (4×4×4 k-mesh, light settings) and 83 s (3×3×3 k-mesh, spin-polarised) on 4 vCPUs (Intel Xeon).", "r²SCAN single point, 4 runs (spin-polarised, light settings): from 15 s (19 atoms, 4×4×4 k-mesh) to 5.1 min (76 atoms, 16 k-points) on 16 vCPUs (Intel Xeon), summing to 11 min.", "r²SCAN relaxation, 4 runs (spin-polarised): from 47 s (19 atoms, 5×5×5 k-mesh, 2 steps) to 1.9 min (38 atoms, 128 k-points, 2 steps) on 16 vCPUs, summing to 5.8 min.", "r²SCAN relaxation (76 atoms, 64 k-points, spin-polarised, 5 steps): 24 min on 32 vCPUs (Intel Xeon).", "r²SCAN single point with band energies (19 atoms, 256 k-points, bands at 23 k-points, spin-polarised): 67 s on 16 vCPUs (Intel Xeon).", "r²SCAN single point with density of states (19 atoms, 3×3×3 k-mesh, 6×6×6 k-mesh for the density of states, spin-polarised): 30 s on 16 vCPUs (Intel Xeon).", "r²SCAN+SOC single point with density of states (19 atoms, 3×3×3 k-mesh, 6×6×6 k-mesh for the density of states): 3.7 min on 16 vCPUs (Intel Xeon).", "Together these used 19 vCPU-hours."]}}